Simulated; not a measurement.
{"formula": "SmRh2", "space_group": "Fd-3m", "property": "relaxed structure and ground state", "method": {"name": "B3LYP", "program": "our DFT code", "in_general": "The crystal is relaxed with density functional theory in our DFT code, a plane-wave PAW code, using B3LYP, a hybrid functional that was fitted to molecules, with a fifth of exact exchange, with spin. DFT starts from a learned potential's guess (PET-MAD or PET-OMat) where that lies near the starting structure, and from the starting structure too where the guess goes far. A few collinear magnetic orders are tried wherever a moment survives, and the relaxation keeps the starting symmetry unless such an order lowers it. All this is at 0 K, for perfectly ordered crystals, without zero-point energy, spin–orbit coupling, a Hubbard U or long-range dispersion forces. Here r²SCAN relaxes each crystal first and searches its magnetic orders. B3LYP then relaxes it again on a coarser k-mesh, and its energy is corrected to the usual mesh by the change that r²SCAN shows between the two. In HSE06, where we tested it, that leaves an error of about 2 meV per atom in an insulator, and up to 20 in a metal. Where both functionals give a crystal no moments and a gap of over 0.15 eV, and r²SCAN shows that the coarser mesh displaces its structure, that is corrected in the same way.", "caveats": ["Holding 4f in the core can leave false steps in formation energy against La and Lu, which keep it in the valence. We haven't measured them in B3LYP. A frozen 4f shell overstates the lanthanides' contraction. In our r²SCAN tests against measured cells, insulators' volumes were typically 2% too large with Pr or Nd and 1 to 2% too small with Dy to Tm, against 0.5% too large with Y, La or Lu.", "Our PAW files hold the 4f electrons of Sm in the core, as those of a trivalent ion, so its 4f moments and levels are left out unless a method treats that shell by name."]}, "notes": ["Sm is calculated as trivalent, with its 4f electrons held in the core, so their moment and levels are left out. Its PAW file is pslibrary's, regenerated by Quantum ESPRESSO 7.5's atomic code with an added f projector that was set by agreement with VASP.", "Holding 4f in the core can leave false steps in formation energy against La and Lu, which keep it in the valence. We haven't measured them in B3LYP. A frozen 4f shell overstates the lanthanides' contraction. In our r²SCAN tests against measured cells, insulators' volumes were typically 2% too large with Pr or Nd and 1 to 2% too small with Dy to Tm, against 0.5% too large with Y, La or Lu.", "B3LYP began from r²SCAN's result, and ran on a coarser k-mesh. Its energy is corrected to the usual mesh by the change that r²SCAN shows between the two, which in a metal leaves it uncertain by 5 to 20 meV per atom."], "structure": {"origin_choice": 2, "cell": {"a": 7.647}, "sites": [["Sm", "8a", 0.125, 0.125, 0.125], ["Rh", "16d", 0.5, 0.5, 0.5]], "relaxed_in": "B3LYP", "starting_structure": "a measured one from the Crystallography Open Database", "before_relaxation": {"space_group": "Fd-3m", "origin_choice": 2, "cell": {"a": 7.54}, "sites": [["Sm", "8a", 0.125, 0.125, 0.125], ["Rh", "16d", 0.5, 0.5, 0.5]]}}, "values": {"volume_Å3_per_atom": 18.63, "density_g_per_cm3": 10.58, "formation_energy_eV_per_atom": -0.902, "band_gap_eV": 0.0, "magnetic_order_without_4f_moments": "none"}, "measured": ["Measured at an unlisted temperature: a = 7.540 Å (Zeitschrift für Metallkunde 64, 197, 1973; COD 1538084). The relaxed volume is 4.3% larger."], "notes_on_the_results": {"notes": ["Relaxed SmRh₂: space group Fd-3m, 6 atoms in the primitive cell, 18.63 Å³ per atom, 10.58 g/cm³", "Neighbours: Sm has 12 Rh at 3.17 Å and 4 Sm at 3.31 Å. Rh has 6 Rh at 2.70 Å and 6 Sm at 3.17 Å [icosahedron].", "Formation energy: −0.902 eV per atom, from rhombohedral Sm (space group R-3m) and fcc Rh (space group Fm-3m).", "Magnetism: undecided, since a faint moment is favoured on some k-meshes and not on others. The results here are for the state without moments. r²SCAN gives no moments. A start with parallel high spins in B3LYP ends with a net moment of 0.12 μB per formula unit, on 125 k-points. So faint a moment can come from the mesh, and it was tested on two finer ones. On 216 points it dies away. Held at its first size there, it raises the energy by 1.37 meV per atom. On 343 points it is 0.07 μB, and lowers the energy by 0.58 meV per atom.", "r²SCAN had relaxed the crystal to 17.96 Å³ per atom.", "Band gap (B3LYP): none, so it is a metal."]}, "run_times": {"this_calculation": ["The learned potential PET-OMat, first guess at the structure, which DFT may not use (6 atoms): 7 s on 4 vCPUs (AMD EPYC).", "Our DFT code, r²SCAN single point, 11 runs (6 atoms): from 3 s (5×5×5 k-mesh) to 16 s (9×9×9 k-mesh, spin-polarised) on 4 vCPUs (AMD EPYC), summing to 74 s.", "Our DFT code, r²SCAN relaxation (6 atoms, 7×7×7 k-mesh, 5 steps): 8 s on 4 vCPUs (AMD EPYC).", "Our DFT code, B3LYP single point, 10 runs (6 atoms): from 24 s (5×5×5 k-mesh) to 4.9 min (7×7×7 k-mesh, spin-polarised) on 16 vCPUs, summing to 22 min.", "Our DFT code, B3LYP relaxation, 2 runs (6 atoms, 5×5×5 k-mesh, 5 steps): 2.0 min and 6.6 min (spin-polarised) on 16 vCPUs (AMD EPYC).", "Together these used 8.4 vCPU-hours."]}}